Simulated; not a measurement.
{"formula": "ZnIn2Te4", "space_group": "I-4", "property": "relaxed structure and ground state", "method": {"name": "rVV10", "program": "VASP 6.6.1", "in_general": "The crystal is relaxed with density functional theory in VASP, a plane-wave PAW code, using rVV10, a nonlocal van der Waals functional, with spin. DFT starts from a learned potential's guess (PET-MAD or PET-OMat) where that lies near the starting structure, and from the starting structure too where the guess goes far. A few collinear magnetic orders are tried wherever a moment survives, and the relaxation keeps the starting symmetry unless such an order lowers it. All this is at 0 K, for perfectly ordered crystals, without zero-point energy, spin–orbit coupling or a Hubbard U. VASP gives the energies, forces and stresses, and our own optimiser moves the atoms and the cell, with the stress corrected for the finite cutoff.", "caveats": ["Spin–orbit coupling, which is left out, may narrow this gap. In our tests on 257 tellurides, pooled over methods from PBE and r²SCAN to hybrids and G₀W₀, it took 0.2 eV off the gap in the median, and up to 0.6."]}, "values": {"volume_Å3_per_atom": 34.99, "density_g_per_cm3": 5.46, "formation_energy_eV_per_atom": -0.339, "band_gap_eV": 0.61, "least_direct_gap_eV": 0.61, "magnetic_order": "none"}, "structure": {"cell": {"a": 6.251, "c": 12.534}, "sites": [["Zn", "2a", 0, 0, 0], ["In", "2b", 0, 0, 0.5], ["In", "2c", 0, 0.5, 0.25], ["Te", "8g", 0.2089, 0.2689, 0.866]], "relaxed_in": "rVV10", "starting_structure": "a calculated one from the Materials Project", "before_relaxation": {"space_group": "I-4", "cell": {"a": 6.209, "c": 12.495}, "sites": [["Zn", "2a", 0, 0, 0], ["In", "2b", 0, 0, 0.5], ["In", "2c", 0, 0.5, 0.25], ["Te", "8g", 0.2169, 0.2617, 0.8691]]}}, "notes_on_the_results": {"notes": ["Relaxed ZnIn₂Te₄: space group I-4, 7 atoms in the primitive cell, 34.99 Å³ per atom, 5.46 g/cm³", "Neighbours: Zn has 4 Te at 2.71 Å [ZnTe₄ tetrahedron, angles 103 to 113°]. In1 has 4 Te at 2.87 Å [InTe₄ tetrahedron]. In2 has 4 Te at 2.87 Å [InTe₄ tetrahedron, angles 105 to 119°]. Te has 1 Zn at 2.71 Å and 2 In at 2.87 Å.", "Formation energy: −0.339 eV per atom, from hcp Zn (space group P6_3/mmc), fcc In (space group Fm-3m, not its usual form) and trigonal Te (space group P3_121).", "Magnetism: no moments survive from a start with parallel spins.", "Band gap (rVV10): 0.61 eV, direct, at Γ. Spin–orbit coupling, which is left out, may narrow this gap. In our tests on 257 tellurides, pooled over methods from PBE and r²SCAN to hybrids and G₀W₀, it took 0.2 eV off the gap in the median, and up to 0.6."]}, "run_times": {"this_calculation": ["VASP, rVV10 single point, 3 runs (7 atoms): from 37 s (75 k-points) to 68 s (128 k-points) on 16 vCPUs (Intel Xeon), summing to 2.4 min.", "The learned potential PET-OMat, finite-difference Hessian to precondition DFT's relaxation (7 atoms): 15 s on 4 vCPUs (AMD EPYC).", "VASP, rVV10 relaxation (7 atoms, 36 k-points, 4 steps): 2.2 min on 16 vCPUs (Intel Xeon).", "VASP, rVV10 single point with band energies (7 atoms, 75 k-points, bands at 123 k-points): 2.4 min on 16 vCPUs (AMD EPYC).", "Together these used 1.9 vCPU-hours."]}}